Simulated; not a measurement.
{"formula": "C16H20Cl2FeMnN6O2", "space_group": "P-1", "property": "Bader charges", "method": {"name": "r²SCAN+rVV10, with Bader's analysis of the density", "program": "our DFT code", "known_error": "In our tests on over 100 crystals, our DFT code's and VASP's mean charges of an element differed by 0.01 e in the median, and by about 0.3 e at most, in perchlorates, where our DFT code's match a calculation with all the electrons."}, "notes": ["Sites are numbered by element in the order of the structure's list, and are given only where an element's atoms differ by 0.05 e or more.", "A Bader charge is not an oxidation state: in a salt it's usually smaller, and in an alloy it also counts how the atoms share the space.", "Our own script averages the atoms' charges, and gives any maximum of the density on a bond between two like atoms of a non-metal or metalloid to those atoms.", "The remaining notes are on the crystal's structure and ground state.", "Without a U, the gap in r²SCAN+rVV10 of a compound with moments on an open d shell can be several times too narrow.", "r²SCAN+rVV10 can choose the wrong magnetic order, or give one to a crystal that really has none."], "caution": "The crystal's structure or ground state is in some doubt; see the notes after the results.", "structure": {"cell": {"a": 5.793, "b": 6.982, "c": 12.224, "alpha": 98.88, "beta": 101.3, "gamma": 103.2}, "sites": [["Mn", "1a", 0, 0, 0], ["Fe", "1f", 0.5, 0, 0.5], ["C", "2i", 0.023, 0.3718, 0.8701], ["C", "2i", 0.2726, 0.1827, 0.478], ["C", "2i", 0.3069, 0.707, 0.4783], ["C", "2i", 0.3445, 0.7952, 0.1594], ["C", "2i", 0.3505, 0.133, 0.3764], ["C", "2i", 0.389, 0.8001, 0.5966], ["C", "2i", 0.4748, 0.3642, 0.6871], ["C", "2i", 0.4837, 0.2808, 0.5682], ["O", "2i", 0.1202, 0.8695, 0.8493], ["N", "2i", 0.0966, 0.5529, 0.2088], ["N", "2i", 0.1226, 0.7792, 0.0971], ["N", "2i", 0.331, 0.6622, 0.2264], ["H", "2i", 0.0127, 0.7343, 0.8148], ["H", "2i", 0.0862, 0.1488, 0.4864], ["H", "2i", 0.1198, 0.6409, 0.4307], ["H", "2i", 0.2173, 0.429, 0.9064], ["H", "2i", 0.2318, 0.0574, 0.294], ["H", "2i", 0.2773, 0.8411, 0.8787], ["H", "2i", 0.2743, 0.8177, 0.6555], ["H", "2i", 0.3026, 0.2895, 0.7044], ["H", "2i", 0.5127, 0.8988, 0.1581], ["H", "2i", 0.5107, 0.4747, 0.2999], ["Cl", "2i", 0.4061, 0.2456, 0.076]], "relaxed_in": "r²SCAN+rVV10", "starting_structure": "a measured one from the Crystallography Open Database"}, "values": {"mean_charges_e": {"Mn": 1.51, "Fe": 0.81, "C": 0.22, "O": -1.26, "N": -1.0, "H": 0.21, "Cl": -0.76}, "charges_of_unlike_sites_e": {"C1": 1.05, "C2": -0.15, "C3": -0.15, "C4": 1.1, "C5": -0.15, "C6": -0.16, "C7": 0.37, "C8": -0.12, "N1": -0.77, "N2": -1.33, "N3": -0.89, "H1": 0.62, "H2": 0.08, "H3": 0.08, "H4": 0.16, "H5": 0.09, "H6": 0.6, "H7": 0.08, "H8": 0.06, "H9": 0.17, "H10": 0.11}, "mean_basin_volumes_Å3": {"Mn": 10.5, "Fe": 10.4, "C": 9.6, "O": 17.8, "N": 12.8, "H": 5.3, "Cl": 31.0}}, "ground_state": {"method": "r²SCAN+rVV10", "program": "our DFT code", "energy_above_hull_meV_per_atom": 219, "magnetic_order": "ferromagnetic", "kind_of_order_is_decided_in_this_method": false}, "notes_on_the_results": {"notes": ["The remaining notes are on the crystal's structure and ground state.", "Its volume ends 6% smaller than in the measured structure from which it began. The calculation leaves out thermal and zero-point expansion.", "The magnetic order is undecided, since the lowest states are too close to rank with confidence."]}, "run_times": {"this_property": ["Our DFT code, r²SCAN+rVV10 single point with Bader charges (48 atoms, 120 k-points, spin-polarised): 91 s on 16 vCPUs (AMD EPYC)."]}}